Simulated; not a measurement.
{"formula": "BaSn2S4", "space_group": "Pnma", "property": "large polarons", "method": {"name": "r²SCAN+rVV10, by Fröhlich's model and Feynman's solution of it, from the band masses, the Born charges and the vibrations at Γ, with the response to a field in r²SCAN", "program": "dft", "known_error": "In our tests on six simple semiconductors and halides, the electrons' coupling lay within 20% of the value that follows from measurements in five (listed by Devreese, arXiv:cond-mat/0004497) and was half of it in CuCl (whose measured phonon we took from memory), and holes, edges of d or f bands and compounds of Pb, Bi or Po weren't tested."}, "notes": ["Spin–orbit coupling is left out. Where an edge is made of the levels of Sn, other than s levels, it can change that carrier's mass severalfold, and the other values change with the mass.", "Masses are in electron masses, at the polar phonons' energy from each band edge, and α is the Fröhlich coupling. The model leaves out short-range forces, which can trap a carrier whatever its α.", "Here k is in the reciprocal vectors of the cell that is given.", "The remaining notes are on the crystal's structure and ground state.", "The gap in r²SCAN+rVV10 is typically 20 to 30% too narrow, by our tests."], "caution": "Some of these results are doubtful; see the notes after them.", "structure": {"cell": {"a": 14.942, "b": 8.839, "c": 6.649}, "sites": [["Ba", "4c", 0.2287, 0.25, 0.4689], ["Sn", "4a", 0, 0, 0], ["Sn", "4c", 0.419, 0.25, 0.9047], ["S", "4c", 0.0642, 0.25, 0.7548], ["S", "4c", 0.4219, 0.25, 0.2621], ["S", "8d", 0.1563, 0.5375, 0.2546]], "relaxed_in": "r²SCAN+rVV10", "starting_structure": "a calculated one from the Alexandria database"}, "values": {"electron_frohlich_coupling": null, "electron_polaron_binding_meV": null, "electron_polaron_mass_m_e": null, "hole_frohlich_coupling": null, "hole_polaron_binding_meV": null, "hole_polaron_mass_m_e": null, "mean_longitudinal_polar_phonon_meV": null}, "ground_state": {"method": "r²SCAN+rVV10", "program": "dft", "energy_above_hull_meV_per_atom": 102, "magnetic_order": "none"}, "notes_on_the_results": {"notes": ["A vibration at Γ is imaginary, at 52i cm⁻¹, so the crystal would distort. That vibration's kinetic energy is 78% S and 21% Sn.", "ε∞ is 5.53. What follows is for the undistorted crystal, and leaves out any vibration that stays imaginary with the long wave's own field. By the others, 1/ε∞ − 1/ε₀, as a mean over directions, is 0.133. The longitudinal polar modes that screen most lie between 14 and 45 meV. One mean stands for them only roughly. Of all this, only ε∞ counts as a value.", "Electrons, at a point near k = (0.18, 0, 0.27): the conductivity mass is 0.76, and α uses ⟨√m⟩² = 0.84. Summed over the polar modes, α is 3.07, and with a mean phonon of 23 meV the length √(ħ/2mω) is 13.9 Å. The polaron is bound by 74.6 meV, and its mass is 1.6. With the band's anisotropy, the coupling is taken to add to the polaron's mass as α = 3.41 would in a round band. By direction and band, the masses run from about 0.46 to 2.2 or more, so one mass stands for them only roughly. None of these numbers for the electrons counts as a value, since the crystal would distort.", "Holes, at Γ: the conductivity mass is 1.3, and α uses ⟨√m⟩² = 1.4. Summed over the polar modes, α is 3.94, and with a mean phonon of 23 meV the length √(ħ/2mω) is 10.8 Å. The polaron is bound by 97.2 meV, and its mass is 3.5. None of these numbers for the holes counts as a value, since the crystal would distort."]}, "run_times": {"this_property": ["r²SCAN+rVV10 finite-difference Γ-point phonons with their ground state (28 atoms, 16 k-points): 4.5 min on 16 vCPUs (Intel Xeon).", "r²SCAN DFPT permittivity and Born charges with their ground state (28 atoms, 16 k-points, further k-points of its own for the field's response): 90 s on 16 vCPUs (Intel Xeon).", "r²SCAN+rVV10 single point with band energies, 2 runs (28 atoms, 12 k-points): 77 s (bands at 56 k-points) and 2.1 min (bands at 197 k-points) on 16 vCPUs (Intel Xeon).", "r²SCAN+rVV10 single point with band energies (28 atoms, 12 k-points, bands at 1 k-point): 26 s on 4 vCPUs (Intel Xeon).", "Together these used 2.5 vCPU-hours."]}}